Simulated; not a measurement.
{"formula": "Y2Ag3Zn", "space_group": "Pmm2", "property": "orbital make-up of the electronic states", "method": {"name": "r²SCAN, with Löwdin's projections of the states", "program": "our DFT code", "known_error": "In our tests on 61 crystals, our DFT code and VASP agreed within 0.05 eV on a centre and 1 point on a share nine times in ten, but another choice of orbitals often changes a share by 10 to 60% of itself, and typically moves a centre by 0.1 eV, or by 0.3 for an early metal's d and 0.7 for a metal's p."}, "notes": ["Our DFT code projects the states on free atoms' orbitals, made orthogonal by Löwdin's method, and our own script averages over energy, so counts and shares are approximate.", "A shell's centre is the mean energy of the middle 80% of its filled states, over all its element's atoms, and its marks are the means around their 10% and 90% points. Its count includes its share of the bonds, so a formally empty shell has one too.", "In our tests against measurement (in arXiv:1505.05245 and arXiv:2007.11150), r²SCAN put the d states of Zn and Cd 1.6 to 3.2 eV too high.", "Energies are from the Fermi level, and states are counted down to −12 eV, or −17 for Y 4d and Zn 3d. A shell may have gaps between its marks, so its centre is a mean and needn't be a level. Weight in a distant band can pull a mark far out, and the centre too.", "Densities of states are of both spins, and are converged to about 5%, except beside narrow peaks and in dips. Those at the Fermi level are averaged over about 0.1 eV, so beside a steep edge they take in its tail.", "The rest of the states lies in shells that aren't named, such as most elements' outer s, or in no orbital, as between the atoms. Most metals' empty p shells aren't projected on, so their neighbours' counts and shares take in part of that weight.", "The d shell of Y is wide enough to take in part of the neighbours' states, so its weight in the filled states and at the Fermi level can be too high."], "structure": {"cell": {"a": 3.455, "b": 4.629, "c": 8.051}, "sites": [["Y", "1a", 0, 0, 0], ["Y", "1b", 0, 0.5, 0.5012], ["Ag", "1c", 0.5, 0, 0.3372], ["Ag", "1c", 0.5, 0, 0.6778], ["Ag", "1d", 0.5, 0.5, 0.1558], ["Zn", "1d", 0.5, 0.5, 0.8302]], "relaxed_in": "r²SCAN", "starting_structure": "a calculated one from the Alexandria database"}, "values": {"filled_shells": {"Y 4d": {"electrons_per_atom": 2.2, "centre_eV": -2.03, "lower_mark_eV": -5.6, "upper_mark_eV": -0.2}, "Ag 4d": {"electrons_per_atom": 9.8, "centre_eV": -5.17, "lower_mark_eV": -6.0, "upper_mark_eV": -4.2}, "Zn 3d": {"electrons_per_atom": 10.0, "centre_eV": -7.32, "lower_mark_eV": -7.4, "upper_mark_eV": -6.9}}, "states_at_the_fermi_level_per_eV_per_atom": 0.66, "mean_states_per_eV_per_atom_in_ranges_from_the_fermi_level": {"−1.5 to 0 eV": 0.47, "−0.3 to 0 eV": 0.61, "0 to 0.3 eV": 0.66, "0 to 1.5 eV": 0.69}, "shares_at_the_fermi_level_percent": {"Y 4d": 58, "Ag 4d": 3, "the rest": 39}, "states_at_the_fermi_level_per_eV_per_atom_of_its_element": {"Y 4d": 1.15, "Ag 4d": 0.043, "Zn 3d": 0.008}}, "ground_state": {"method": "r²SCAN", "program": "our DFT code", "energy_above_hull_meV_per_atom": 47, "magnetic_order": "none"}, "notes_on_the_results": {"notes": ["Within 1.5 eV of the Fermi level the density of states, per eV and atom and averaged over about 0.1 eV, is highest (0.93) at +0.70 eV. It stays above half of that from −0.72 to +1.48 eV. Within 1.5 eV of the Fermi level it is lowest (0.29) at −1.00 eV."]}, "run_times": {"this_property": ["Our DFT code, r²SCAN single point with density of states (6 atoms, 400 k-points, 2,128-point k-mesh for the density of states): 30 s on 16 vCPUs (AMD EPYC)."]}}